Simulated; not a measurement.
{"formula": "AgSCN", "space_group": "Pnnm", "property": "large polarons", "method": {"name": "r²SCAN, by Fröhlich's model and Feynman's solution of it, from the band masses, the Born charges and the vibrations at Γ", "program": "dft", "known_error": "In our tests on six simple semiconductors and halides, the electrons' coupling lay within 20% of the value that follows from measurements in five (listed by Devreese, arXiv:cond-mat/0004497) and was half of it in CuCl (whose measured phonon we took from memory), and holes, edges of d or f bands and compounds of Pb, Bi or Po weren't tested."}, "notes": ["Masses are in electron masses, at the polar phonons' energy from each band edge, and α is the Fröhlich coupling. The model leaves out short-range forces, which can trap a carrier whatever its α.", "The remaining notes are on the crystal's structure and ground state.", "r²SCAN puts Cu's and Ag's filled d levels too high, so such a compound's gap is typically 0.6 to 1.1 eV too narrow, and can close."], "caution": "Some of these results are doubtful; see the notes after them.", "structure": {"cell": {"a": 6.939, "b": 11.259, "c": 4.143}, "sites": [["Ag", "4g", 0.1681, 0.1443, 0], ["C", "4g", 0.3461, 0.8719, 0], ["N", "4g", 0.2492, 0.9567, 0], ["S", "4g", 0.4777, 0.7498, 0]], "relaxed_in": "r²SCAN", "starting_structure": "a calculated one from the Materials Project"}, "values": {"electron_frohlich_coupling": 4.04, "electron_polaron_binding_meV": 56, "electron_polaron_mass_m_e": 2.4, "hole_frohlich_coupling": 4.93, "hole_polaron_binding_meV": 69, "hole_polaron_mass_m_e": 6.0, "mean_longitudinal_polar_phonon_meV": 13}, "ground_state": {"method": "r²SCAN", "program": "dft", "energy_above_hull_meV_per_atom": 276, "magnetic_order": "none"}, "notes_on_the_results": {"notes": ["ε∞ is 3.68 and ε₀ is 7.40, and 1/ε∞ − 1/ε₀, as a mean over directions, is 0.134. The longitudinal polar modes that screen most lie between 9 and 23 meV.", "Electrons, at Γ: the conductivity mass is 0.78, and α uses ⟨√m⟩² = 0.83. Summed over the polar modes, α is 4.04, and with a mean phonon of 13 meV the length √(ħ/2mω) is 18.7 Å. The polaron is bound by 56.3 meV, and its mass is 2.4. With the band's anisotropy, the coupling is taken to add to the polaron's mass as α = 4.53 would in a round band. By direction and band, the masses run from about 0.47 to 1.5 or more, so one mass stands for them only roughly.", "Holes, at Γ: the conductivity mass is 1.4, and α uses ⟨√m⟩² = 1.3, over 2 bands. Summed over the polar modes, α is 4.93, and with a mean phonon of 13 meV the length √(ħ/2mω) is 15.2 Å. The polaron is bound by 69.3 meV, and its mass is 6.0. The bands' mixing, which is left out, would make the polaron heavier. By direction and band, the masses run from about 0.54 to 2.8 or more, so one mass stands for them only roughly.", "The lowest vibration at Γ, at 13 cm⁻¹, is too near zero to tell whether the crystal would distort.", "The remaining notes are on the crystal's structure and ground state.", "Another structure of this formula, a measured one (COD 8100412) in space group C2/c, lies 7 meV per atom below the crystal."]}, "run_times": {"this_property": ["r²SCAN DFPT Γ-point phonons, permittivity and Born charges with their ground state (16 atoms, 48 k-points, further k-points of its own for the field's response): 54 s on 16 vCPUs (AMD EPYC).", "r²SCAN single point with band energies (16 atoms, 30 k-points, bands at 56 k-points): 7 s on 16 vCPUs (AMD EPYC).", "Together these used 16 vCPU-minutes."]}}